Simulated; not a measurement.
{"formula": "Ba2Mn(AsO4)2", "space_group": "P-1", "property": "electric field gradients and quadrupole couplings", "method": {"name": "r²SCAN+U (U = 1.7 eV on Mn)", "program": "dft", "known_error": "In our tests on 74 crystals, none a known magnet or with a U, 83 quadrupole couplings lay typically 10% from the measured ones, but small ones can be far off, and in four salts with nearly degenerate d orbitals Fe's Mössbauer splittings were mostly 1.6 to 3 times too large."}, "notes": ["The gradients are for atoms at rest. Vzz is the tensor's principal value of largest size. A coupling is the size of eQVzz/h, for the isotope's tabulated quadrupole moment Q (Stone, IAEA, INDC(NDS)-0833, 2021). A site's number counts its element's sites in the structure's order.", "The gradients are those of the magnetic state, whose order, uneven filling of the orbitals or slight distortion can give a site a gradient or an asymmetry that the structure's symmetry forbids. Where it makes a site's atoms differ, the largest is given. An NQR line leaves out the hyperfine field of that order, which would split it.", "The remaining notes are on the crystal's structure and ground state.", "In our tests on oxides of divalent Mn or Ni, the gap in r²SCAN with a U was mostly too narrow, by up to 1.8 eV.", "r²SCAN+U can choose the wrong magnetic order, or give one to a crystal that really has none."], "caution": "Some of these results are doubtful; see the notes after them.", "structure": {"cell": {"a": 5.287, "b": 5.771, "c": 7.242, "alpha": 75.2, "beta": 83.93, "gamma": 76.63}, "sites": [["Ba", "2i", 0.2375, 0.518, 0.6932], ["Mn", "1a", 0, 0, 0], ["As", "2i", 0.3624, 0.106, 0.245], ["O", "2i", 0.1726, 0.2658, 0.0564], ["O", "2i", 0.2783, 0.2761, 0.4086], ["O", "2i", 0.2904, 0.825, 0.2999], ["O", "2i", 0.319, 0.8994, 0.8173]], "relaxed_in": "r²SCAN+U (U = 1.7 eV on Mn)", "starting_structure": "a calculated one from the Open Quantum Materials Database"}, "values": {"sites": {"Ba": {"Vzz_1e21_V_per_m2": 7.52, "asymmetry": 0.77, "isotope": "137Ba", "quadrupole_coupling_size_MHz": 42.9, "highest_NQR_line_MHz": 23.5}, "Mn": {"Vzz_1e21_V_per_m2": 12.5, "asymmetry": 0.19, "isotope": "55Mn", "quadrupole_coupling_size_MHz": 99.7, "highest_NQR_line_MHz": 29.7}, "As": {"Vzz_1e21_V_per_m2": -4.46, "asymmetry": 0.83, "Vzz_axis": "at 25° to its shortest bond (to O)", "isotope": "75As", "quadrupole_coupling_size_MHz": 33.5, "highest_NQR_line_MHz": 18.6}, "O1": {"Vzz_1e21_V_per_m2": 11.0, "asymmetry": 0.22, "isotope": "17O", "quadrupole_coupling_size_MHz": 6.81, "highest_NQR_line_MHz": 2.02}, "O2": {"Vzz_1e21_V_per_m2": 12.7, "asymmetry": 0.12, "isotope": "17O", "quadrupole_coupling_size_MHz": 7.88, "highest_NQR_line_MHz": 2.36}, "O3": {"Vzz_1e21_V_per_m2": 12.7, "asymmetry": 0.11, "isotope": "17O", "quadrupole_coupling_size_MHz": 7.84, "highest_NQR_line_MHz": 2.35}, "O4": {"Vzz_1e21_V_per_m2": 12.8, "asymmetry": 0.06, "isotope": "17O", "quadrupole_coupling_size_MHz": 7.94, "highest_NQR_line_MHz": 2.38}}}, "ground_state": {"method": "r²SCAN+U", "program": "dft", "energy_above_hull_meV_per_atom": 65, "magnetic_order": "antiferromagnetic"}, "notes_on_the_results": {"notes": ["By Löwdin's projections, As's p orbital along the axis of Vzz holds 0.68 electrons, and the two across it 0.68 each on average. These counts move charge from anions to cations, so they compare only between sites with like neighbours, and to about 0.03 electron. In our tests an imbalance of under 0.2 electron followed the gradient poorly.", "Where the asymmetry is near 1, Vzz's sign and axis say little.", "The remaining notes are on the crystal's structure and ground state.", "Another structure of this formula, one from the Materials Project in space group P2_1/c, lies 59 meV per atom below the crystal."]}, "run_times": {"this_property": ["r²SCAN+U single point with electric field gradients (26 atoms, 112 k-points, spin-polarised): 33 s on 16 vCPUs (Intel Xeon).", "r²SCAN+U single point (26 atoms, 112 k-points, spin-polarised): 77 s on 16 vCPUs (Intel Xeon).", "Together these used 29 vCPU-minutes."]}}